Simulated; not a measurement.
{"series": "Loss of vinyl from Ti(vinyl)Z3 as a radical, in the gas", "what_changes": "the ligand Z, which stays", "about": "These values are gathered from the members' own records, and the series may have further members that aren't given here. A pair of members is compared in the methods that have both. The methods disagree on it if two put it in opposite orders, each by more than any stated margin, and it's otherwise too close to tell if one is within that margin. Signs are counted likewise. A percentage is null where the mean size is within the margin. Agreement between methods doesn't show that they're right.", "quantities": [{"quantity": "the reaction's enthalpy at 298 K, in kJ/mol", "methods_and_checks": ["Single points, in Gaussian bases, on PBE0-D3(BJ) structures, with shared vibrational and spin–orbit terms. CCSD(T) is in a triple-zeta basis, with MP2's correction to quadruple zeta. A member may never have been made. The check that follows covers only the members that are marked as within it. On 30 measured transition metals' bond enthalpies (nearly all to F, Cl or methyl, and none of them to Zr or Hf), ωB97M-V is off by a mean of 18 kJ/mol (4.8%), and passes the marks that were set beforehand."], "members": [{"member": "Ti(vinyl)4 (Z = vinyl, vinyl)", "ωB97M-V": 243.1, "PBE0-D3(BJ)": 243.6, "r²SCAN-D4": 244.5, "ωB97M(2)": 250.0, "CCSD(T)": 257.3}, {"member": "Ti(vinyl)Cl3 (Z = Cl)", "ωB97M-V": 232.7, "PBE0-D3(BJ)": 240.1, "r²SCAN-D4": 254.8, "ωB97M(2)": 254.5, "CCSD(T)": 256.9}, {"member": "Ti(vinyl)(NMe2)3 (Z = NMe2, dimethylamido)", "ωB97M-V": 301.8, "PBE0-D3(BJ)": 299.7, "r²SCAN-D4": 303.7, "ωB97M(2)": 322.1, "CCSD(T)": 325.4}, {"member": "Ti(vinyl)(OMe)3 (Z = OMe, methoxo)", "ωB97M-V": 262.3, "PBE0-D3(BJ)": 263.2, "r²SCAN-D4": 272.0, "ωB97M(2)": 276.1, "CCSD(T)": 278.1}], "agreement": {"margin": 4.0, "all methods": {"on_each_member's_sign": {"agree": 4, "disagree": 0}, "on_each_pair's_order": {"agree": 5, "disagree": 1}}, "PBE0-D3(BJ) against ωB97M-V": {"on_each_member's_sign": {"agree": 4, "disagree": 0}, "on_each_pair's_order": {"agree": 5, "disagree": 0, "too_close_to_tell": 1}, "mean_difference": 1.67, "mean_absolute_difference_as_percent_of_the_mean_size": 1.0, "mean_absolute_difference_in_changes_between_members_as_percent_of_their_mean_size": 12.8}, "r²SCAN-D4 against ωB97M-V": {"on_each_member's_sign": {"agree": 4, "disagree": 0}, "on_each_pair's_order": {"agree": 5, "disagree": 1}, "mean_difference": 8.77, "mean_absolute_difference_as_percent_of_the_mean_size": 3.4, "mean_absolute_difference_in_changes_between_members_as_percent_of_their_mean_size": 30.9}, "ωB97M(2) against ωB97M-V": {"on_each_member's_sign": {"agree": 4, "disagree": 0}, "on_each_pair's_order": {"agree": 5, "disagree": 1}, "mean_difference": 15.7, "mean_absolute_difference_as_percent_of_the_mean_size": 6.0, "mean_absolute_difference_in_changes_between_members_as_percent_of_their_mean_size": 22.6}, "CCSD(T) against ωB97M-V": {"on_each_member's_sign": {"agree": 4, "disagree": 0}, "on_each_pair's_order": {"agree": 5, "disagree": 0, "too_close_to_tell": 1}, "mean_difference": 19.4, "mean_absolute_difference_as_percent_of_the_mean_size": 7.5, "mean_absolute_difference_in_changes_between_members_as_percent_of_their_mean_size": 16.7}}}, {"quantity": "the length of the bond that breaks, in Å", "methods_and_checks": ["Relaxed in PBE0-D3(BJ), in the DFT code. On 33 measured gas-phase bond lengths, PBE0-D3(BJ) is off by a mean of 0.009 Å (0.5%), and passes the marks that were set beforehand."], "members": [{"member": "Ti(vinyl)4 (Z = vinyl, vinyl)", "PBE0-D3(BJ)": 2.07}, {"member": "Ti(vinyl)Cl3 (Z = Cl)", "PBE0-D3(BJ)": 2.012}, {"member": "Ti(vinyl)(NMe2)3 (Z = NMe2, dimethylamido)", "PBE0-D3(BJ)": 2.104}, {"member": "Ti(vinyl)(OMe)3 (Z = OMe, methoxo)", "PBE0-D3(BJ)": 2.075}]}]}